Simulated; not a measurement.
{"formula": "Sr2PtN2", "space_group": "I4/mmm", "property": "magnetic ground state among collinear orders", "method": {"name": "r²SCAN", "program": "dft", "known_error": "On insulators without a U in our tests, it told rightly whether a magnet has a net moment or is an antiferromagnet in 124 of 135, missed measured ordered moments by 0.4 μB on average, and gave an order to 9 of 22 that really have none."}, "notes": ["The moments are spins alone, and a site's is that within a sphere whose radius is about 0.4 of its atom's shortest bond.", "The values with spin–orbit coupling rest on a further run, with no atom moved and the spins started along c. All the others leave it out.", "The ground state's two gaps alone don't show whether spin–orbit coupling has inverted the bands.", "The magnetic orders were compared without spin–orbit coupling, which is strong on Pt, and can change which is lowest."], "caution": "Some of these results are doubtful; see the notes after them.", "values": {"magnetic_order": "antiferromagnetic", "kind_of_order_is_decided_in_this_method": true, "net_moment_μB_per_formula_unit": 0.0, "site_moments_μB": {"Pt": [0.52, -0.52], "N": [0.4, -0.4]}, "with_spin_orbit": {"sizes_of_spin_moments_μB": {"Pt": 0.51, "N": 0.4}}, "without_it_on_the_same_k_points": {"sizes_of_spin_moments_μB": {"Pt": 0.52, "N": 0.41}}, "list_of_orders": [{"order": "the ground state's order (spins opposed in all of the Pt–Pt pairs at 3.86 Å and half at 6.98 Å)", "energy_meV_per_magnetic_atom": -82}, {"order": "spins opposed in half of the Pt–Pt pairs at 3.86 Å and half at 6.98 Å", "energy_meV_per_magnetic_atom": -71}, {"order": "spins opposed in none of the Pt–Pt pairs at 3.86 Å and all at 6.98 Å", "energy_meV_per_magnetic_atom": -50}, {"order": "parallel spins", "energy_meV_per_magnetic_atom": 0}]}, "structure": {"cell": {"a": 3.858, "c": 12.815}, "sites": [["Sr", "4e", 0, 0, 0.3516], ["Pt", "2a", 0, 0, 0], ["N", "4e", 0, 0, 0.1493]], "relaxed_in": "r²SCAN", "starting_structure": "a calculated one from the Materials Project"}, "ground_state": {"method": "r²SCAN", "program": "dft", "energy_above_hull_meV_per_atom": 5}, "notes_on_the_results": {"notes": ["By their coarse meshes of k-points, the list's energies can be several meV off.", "Spins are opposed in all of the Pt–Pt pairs at 3.86 Å and in none at 5.46 Å. The spins form alternating (110) layers, 2.7 Å apart.", "This is the lowest state found from five collinear starts. The list's distances and energies, per Pt, are from rougher runs with fewer k-points, on the structure relaxed from parallel spins. With the two compared states relaxed and with the full k-points, this state lies 82 meV per Pt below parallel spins. The list leaves out the state without moments, which lies at +163. In the list, the state at 0 is a metal.", "Without a U, the gap in r²SCAN of a compound with moments on an open d shell can be several times too narrow."]}}